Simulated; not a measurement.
{"formula": "Na2AuSb", "space_group": "Cmcm", "property": "Seebeck coefficient against doping and temperature", "of": {"carriers": "electrons"}, "method": {"name": "Boltzmann equation at a constant relaxation time, on r²SCAN's bands with spin–orbit coupling and without rVV10", "program": "The DFT code and BoltzTraP2 26.3.1", "known_error": "In our tests on 18 doped crystals with gaps under 1 eV in r²SCAN, it missed 76 measured coefficients by 24 μV/K in the median, and nine in ten by under 100."}, "notes": ["BoltzTraP2 interpolated the bands from 532 k-points that symmetry leaves distinct, and misses further points near the edges by about 1 meV.", "The undoped values hang on the gap, and the coefficient above all on the assumption that electrons and holes have the same relaxation time. At 300 K they hold only for a perfect crystal, since a real one's defects can outnumber so few carriers.", "Each mass is that of one parabolic band with as many electrons and the same conductivity or Seebeck coefficient. Those are of the electrons alone, and count the undoped crystal's own among them.", "The values without an axis are for grains of all orientations side by side.", "While one sign of carrier conducts, the coefficient depends on how the relaxation time changes with energy, and not on its length. The second set of values has scattering in proportion to the density of states, which in doped crystals missed measurements by more, nearly always falling short, and sometimes had the wrong sign.", "Doping only moves the Fermi level in the static crystal's bands, which is crude at 10²¹ per cm³. Phonon drag and polarons are left out, and whether the crystal can be so doped or so heated isn't calculated.", "The remaining notes are on the crystal's structure and ground state.", "Without spin–orbit coupling, a narrow gap in r²SCAN+rVV10 of a compound of Sb, Te, Hg or Tl can be too wide as well as too narrow.", "With spin–orbit coupling a gap in r²SCAN+rVV10 is usually too narrow, so it needn't be nearer the real one than the gap without."], "caution": "Some of these results are doubtful; see the notes after them.", "values": {"net_doping_per_cm3": [1e+18, 1e+19, 1e+20, 1e+21], "seebeck_coefficient_microvolt_per_K": {"300 K": [-376, -194, -74, null], "600 K": [-194, -288, -136, null], "900 K": [-74, -198, -185, -71]}, "seebeck_coefficient_with_scattering_by_density_of_states_microvolt_per_K": {"300 K": [-310, -132, -36, null], "600 K": [-316, -216, -72, null], "900 K": [-218, -220, -108, -35]}, "seebeck_coefficient_by_axis_microvolt_per_K": {"a": {"300 K": [-368, -188, -70, null], "600 K": [-282, -283, -122, null], "900 K": [-172, -238, -158, -32]}, "b": {"300 K": [-379, -197, -78, null], "600 K": [-280, -299, -145, null], "900 K": [-97, -221, -199, -75]}, "c": {"300 K": [-377, -194, -74, null], "600 K": [-170, -287, -136, null], "900 K": [-58, -188, -186, -73]}}, "conductivity_over_relaxation_time_1e18_per_ohm_m_s": {"300 K": [0.11, 1.1, 11, null], "600 K": [0.25, 1.1, 11, null], "900 K": [1.4, 1.8, 10, 78]}, "conductivity_over_relaxation_time_by_axis_1e18_per_ohm_m_s": {"a": {"300 K": [0.045, 0.44, 4.1, null], "600 K": [0.085, 0.42, 3.8, null], "900 K": [0.41, 0.58, 3.3, 14]}, "b": {"300 K": [0.038, 0.38, 3.8, null], "600 K": [0.078, 0.39, 3.8, null], "900 K": [0.46, 0.62, 3.8, 34]}, "c": {"300 K": [0.26, 2.6, 25, null], "600 K": [0.59, 2.6, 24, null], "900 K": [3.3, 4.1, 23, 180]}}, "undoped_seebeck_coefficient_microvolt_per_K": {"300 K": -1, "600 K": -33, "900 K": -54}, "undoped_seebeck_coefficient_with_scattering_by_density_of_states_microvolt_per_K": {"300 K": -542, "600 K": -297, "900 K": -215}, "undoped_seebeck_coefficient_by_axis_microvolt_per_K": {"a": {"300 K": -128, "600 K": -172, "900 K": -160}, "b": {"300 K": -257, "600 K": -153, "900 K": -76}, "c": {"300 K": 46, "600 K": -1, "900 K": -38}}, "undoped_conductivity_over_relaxation_time_1e18_per_ohm_m_s": {"300 K": 0.0017, "600 K": 0.21, "900 K": 1.4}, "undoped_conductivity_over_relaxation_time_by_axis_1e18_per_ohm_m_s": {"a": {"300 K": 0.00061, "600 K": 0.067, "900 K": 0.39}, "b": {"300 K": 0.00044, "600 K": 0.061, "900 K": 0.45}, "c": {"300 K": 0.0041, "600 K": 0.52, "900 K": 3.2}}, "undoped_carriers_of_each_sign_per_cm3": {"300 K": 8200000000000000.0, "600 K": 1.1e+18, "900 K": 8.1e+18}, "fermi_level_above_the_conduction_band_bottom_eV": {"300 K": [-0.04, 0.03, 0.17, null], "600 K": [-0.12, -0.02, 0.15, null], "900 K": [-0.12, -0.07, 0.12, 0.49]}, "conductivity_mass_in_electron_masses": {"300 K": [0.25, 0.25, 0.26, null], "600 K": [0.25, 0.26, 0.27, null], "900 K": [0.27, 0.27, 0.28, 0.36]}, "seebeck_mass_in_electron_masses": {"300 K": [0.4, 0.42, 0.55, null], "600 K": [0.49, 0.5, 0.57, null], "900 K": [0.56, 0.57, 0.62, 0.81]}, "highest_power_factor_over_relaxation_time_1e10_W_per_m_K2_s": {"300 K": 6.7, "600 K": 23, "900 K": 44}, "doping_at_that_power_factor_per_cm3": {"300 K": 8e+20, "600 K": 7e+20, "900 K": 5e+20}, "seebeck_coefficient_at_that_power_factor_microvolt_per_K": {"300 K": -31, "600 K": -63, "900 K": -99}, "with_a_coefficient_of_at_least_100_microvolt_per_K": {"highest_power_factor_over_relaxation_time_1e10_W_per_m_K2_s": {"300 K": 5.9, "600 K": 21, "900 K": 44}, "doping_at_that_power_factor_per_cm3": {"300 K": 5e+19, "600 K": 2e+20, "900 K": 5e+20}, "seebeck_coefficient_at_that_power_factor_microvolt_per_K": {"300 K": -101, "600 K": -101, "900 K": -101}}, "gap_of_these_bands_eV": 0.38}, "structure": {"cell": {"a": 9.181, "b": 7.519, "c": 5.82}, "sites": [["Na", "8g", 0.1784, 0.3365, 0.25], ["Au", "4a", 0, 0, 0], ["Sb", "4c", 0, 0.7019, 0.25]], "relaxed_in": "r²SCAN+rVV10", "starting_structure": "a measured one from the Crystallography Open Database"}, "ground_state": {"method": "r²SCAN+rVV10", "program": "dft", "energy_above_hull_meV_per_atom": 0, "magnetic_order": "none"}, "notes_on_the_results": {"notes": ["The undoped crystal's own electrons and holes change the coefficient by 10 μV/K or more up to 10¹⁸ per cm³ at 600 K and up to 10¹⁹ at 900 K, and the second set's often at heavier doping and lower temperature too. Those values hang on the gap, and on giving electrons and holes the same relaxation time. r²SCAN usually makes a gap too narrow. HSE06 gives these bands a gap of 0.53 eV.", "The bands have a gap of 0.38 eV, against a gap of 0.52 eV without spin–orbit coupling.", "Within 0.3 eV of their bottom, the conduction bands have minima at Γ (one valley) and at the zone-boundary point k = (1, 0, 0) (one valley, 0.09 eV higher). Here k is in the reciprocal axes of the conventional cell. Valleys with a barrier of under 15 meV between them count as one.", "A null Seebeck coefficient at one doping is where the Fermi level would lie over 0.5 eV beyond the gap, which wasn't calculated.", "The highest power factor is sought among the dopings of 10¹⁷ to 10²¹ per cm³ that give the coefficient the carriers' own sign, and leave the Fermi level within 0.5 eV of the gap. At 300, 600 and 900 K its coefficient is under 100 μV/K in size, so the carriers' own conduction of heat would leave a poor thermoelectric."]}, "run_times": {"this_property": ["r²SCAN single point, 2 runs (8 atoms): 9 s (48 k-points) and 17 s (192 k-points) on 4 vCPUs (Intel Xeon).", "r²SCAN single point with band energies, 2 runs (8 atoms, 120 k-points): 19 s (bands at 64 k-points) and 23 s (bands at 118 k-points) on 4 vCPUs (AMD EPYC).", "r²SCAN+SOC single point with band energies, 4 runs (8 atoms, 96 k-points): from 13 s (bands at 42 k-points) to 27 s (bands at 139 k-points) on 16 vCPUs (Intel Xeon), summing to 88 s.", "BoltzTraP2, band interpolation and Boltzmann transport (8 atoms, 6 bands, 532 irreducible k-points): 12 s on 4 vCPUs (AMD EPYC).", "BoltzTraP2, band interpolation and search for valleys (8 atoms, 6 bands, 532 irreducible k-points): 11 s on 4 vCPUs (AMD EPYC).", "Together these used 30 vCPU-minutes."]}}